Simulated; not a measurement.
{"formula": "BaYAuSe3", "space_group": "Cmcm", "property": "orbital make-up of the electronic states", "method": {"name": "r²SCAN+rVV10, with Löwdin's projections of the states", "program": "our DFT code", "known_error": "In our tests on 61 crystals, our DFT code and VASP agreed within 0.05 eV on a centre and 1 point on a share nine times in ten, but another choice of orbitals often changes a share by 10 to 60% of itself, and typically moves a centre by 0.1 eV, or by 0.3 for an early metal's d and 0.7 for a metal's p."}, "notes": ["Our DFT code projects the states on free atoms' orbitals, made orthogonal by Löwdin's method, and our own script averages over energy, so counts and shares are approximate.", "A shell's centre is the mean energy of the middle 80% of its filled states, over all its element's atoms, and its marks are the means around their 10% and 90% points. Its count includes its share of the bonds, so a formally empty shell has one too.", "Energies are from the valence-band top, and states are counted down to −12 eV, or −17 for Ba 5p, Y 4d and Se 4p. A shell may have gaps between its marks, so its centre is a mean and needn't be a level. Weight in a distant band can pull a mark far out, and the centre too.", "The shares of the highest filled and the lowest empty state are means over any states that are degenerate with them. Those within 0.3 eV can differ, since a flatter band nearby can outweigh that state.", "The rest of the states lies in shells that aren't named, such as most elements' outer s, or in no orbital, as between the atoms. Most metals' empty p shells aren't projected on, so their neighbours' counts and shares take in part of that weight.", "The empty d shell of Ba is projected on for the shares, and not for the counts.", "The d shells of Ba and Y are wide enough to take in part of the neighbours' states, so their weight in the filled states can be too high.", "These states are calculated without spin–orbit coupling, which would split Au 5d, Ba 5p and Se 4p.", "The remaining notes are on the crystal's structure and ground state.", "The gap in r²SCAN+rVV10 is typically 20 to 30% too narrow, by our tests."], "values": {"filled_shells": {"Ba 5p": {"electrons_per_atom": 6.0, "centre_eV": -13.11, "lower_mark_eV": -13.9, "upper_mark_eV": -12.3}, "Y 4d": {"electrons_per_atom": 1.9, "centre_eV": null, "lower_mark_eV": null, "upper_mark_eV": -1.2}, "Au 5d": {"electrons_per_atom": 9.6, "centre_eV": -3.92, "lower_mark_eV": -4.9, "upper_mark_eV": -1.3}, "Se 4p": {"electrons_per_atom": 4.9, "centre_eV": -2.66, "lower_mark_eV": -4.9, "upper_mark_eV": -0.9}}, "shares_within_0.3_eV_of_the_valence_band_top_percent": {"Se 4p": 73, "Au 5d": 20, "Ba 5d": 3, "Y 4d": 2, "the rest": 2}, "shares_within_0.3_eV_of_the_conduction_band_bottom_percent": {"Y 4d": 51, "Ba 5d": 31, "Se 4p": 6, "Au 5d": 3, "the rest": 9}, "shares_of_the_highest_filled_state_percent": {"Se 4p": 78, "Au 5d": 18, "Ba 5d": 2, "the rest": 1}, "shares_of_the_lowest_empty_state_percent": {"Y 4d": 52, "Ba 5d": 30, "Au 5d": 6, "Se 4p": 5, "the rest": 8}}, "structure": {"cell": {"a": 4.213, "b": 14.101, "c": 10.664}, "sites": [["Ba", "4c", 0, 0.2481, 0.25], ["Y", "4a", 0, 0, 0], ["Au", "4c", 0, 0.5368, 0.25], ["Se", "4c", 0, 0.9213, 0.25], ["Se", "8f", 0, 0.3615, 0.5485]], "relaxed_in": "r²SCAN+rVV10", "starting_structure": "a calculated one from the Alexandria database"}, "ground_state": {"method": "r²SCAN+rVV10", "program": "our DFT code", "energy_above_hull_meV_per_atom": 16, "magnetic_order": "none"}, "notes_on_the_results": {"notes": ["Part of Y 4d lies far down, among the s bands, which pull its lower mark down to −11.1 eV, and can pull its centre too, which comes out at −3.45 eV, so neither is given as a value.", "The highest energy at which Ba 5p holds most of the states is −12.92 eV, with no empty range between that and the next filled states."]}, "run_times": {"this_property": ["Our DFT code, r²SCAN+rVV10 single point with density of states, 2 runs (12 atoms, 108 k-points, 1,176-point k-mesh for the density of states): 45 to 48 s each on 16 vCPUs (AMD EPYC).", "Of these, the runs added for the analysis of the shells (methods run: r²SCAN+rVV10) used 13 vCPU-minutes.", "Of these, the runs added for the analysis of the band edges (methods run: r²SCAN+rVV10) used 12 vCPU-minutes.", "A calculation may also rest on runs that weren't added for it."]}}